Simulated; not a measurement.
{"material": "amorphous SiO₂/largely crystalline HfO₂ with an oxide layer of 50% Ga and 50% Gd", "family": "dipole layers between amorphous silica and largely crystalline hafnia", "design": {"dopant": "Ga", "codopant": "Gd", "share": 50}, "added_cations_1e14_per_cm2": {"Ga": 3.63, "Gd": 3.63}, "method": "Learned potentials made this structure. NEP89 quenched the two films, and PET-MAD relaxed them, and then, with every mass set to 25 u, melted the middle of the stack at 5000 K, held it at 3200 K for 4.5 ps, cooled it to 1400 K in 9 ps and then to 100 K, and relaxed it. r²SCAN in VASP at 420 eV (PAW, Γ point, dipole correction) then relaxed it for up to 12 steps, towards 0.12 eV/Å. Atoms tagged 0 stayed where the potentials put them, and those tagged 2 moved as one body. A threshold shift is the vacuum step of a blank, which is the same stack with a layer of HfO₂, less this stack's. The learned potential is poor for open 4f shells, so it melted Y in place of Gd, and only the DFT relaxation tells the two apart. There Gd is trivalent, with its 4f electrons held in the core, so their levels are left out of the gap. Our DFT code has no PAW file of Eu, Gd or Yb with 4f in the core, so VASP calculated these cells. The undoped ones are our DFT code's.", "check_against_measurements": "This method missed its check: for six elements, differences between mean shifts were 0.32 V off, where 0.25 was allowed and predicting no change gives 0.44. That supports a large change's direction, and not its size. The other quantities are unchecked. No measured shift was compared for Ga. Measured with Gd alone, in other stacks: about −0.35 V from a cap of unknown dose, though +0.11 V without the gate's silicon overlayer (Caraveo-Frescas et al., Applied Physics Letters, 2012).", "limits": "There is no silicon channel, gate metal or fixed charge, and the layer was put at the interface by hand. The potentials have no explicit long-range electrostatics. PET-MAD's energies favour large dipoles more than r²SCAN's do, so it probably exaggerates differences between layers. The slab's free faces can set its gap. The melt's height is fixed by an assumed volume for each oxide, which the added thickness mostly repeats.", "note": "This is one small glass. Its step scatters from glass to glass by 0.6 to 1.2 V, depending on the layer, so only the mean of many is a prediction. A state's shares are of its weight inside VASP's PAW spheres, and another division would give other shares.", "zero_of_the_shifts": "The blank only adds HfO₂ to HfO₂, which should shift nothing, yet its vacuum step lies 0.26 ± 0.05 V from that of the stack with no layer, for an unknown cause. So the zero of these shifts is unsure by about that much, and those from the blank were mostly more negative than the measured ones. This layer's mean shift is negative from the blank and positive from the stack with no layer, so the calculation doesn't show which way it moves a threshold.", "threshold_shift_of_all_cells_V": {"mean": -0.247, "standard_error": 0.072, "cells": 127, "mean_from_the_stack_with_no_layer": 0.017}, "r2SCAN": {"vacuum_step_hafnia_less_silica_eV": -0.927, "slab_gap_eV": 4.101, "highest_filled_state_shares": {"Si": 0.0, "O": 0.95, "Hf": 0.05, "Gd": 0.0, "Ga": 0.0}, "lowest_empty_state_shares": {"Si": 0.06, "O": 0.41, "Hf": 0.16, "Gd": 0.09, "Ga": 0.29}, "threshold_shift_V": -1.378, "largest_force_left_eV_per_angstrom": 0.103, "dopants": {"Ga": {"effective_coordination_number": 3.72, "oxygen_bond_angstrom": 1.834, "share_of_its_oxygens_on_Si": 0.69, "share_of_its_oxygens_on_Hf": 0.31}, "Gd": {"effective_coordination_number": 5.68, "oxygen_bond_angstrom": 2.308, "share_of_its_oxygens_on_Si": 0.44, "share_of_its_oxygens_on_Hf": 0.56}}, "Si_O_Si_bridges": 39, "oxygens_on_one_Si": 18, "O_O_bonds": 0}, "structure_from_the_learned_potentials": {"cell_angstrom": [10.5, 10.5, 29.0], "elements": "Si O Si Si Si O O Si O O Si O O O O O Si O Si O O O O Si O Si Si O O O O Si O O O Si Si Si O O O Si Si Si Si O Si O O O O O O Si O O Si O O O O O O O O O Si O O Si O O Hf Hf O O O O Hf O Hf O O O O O O O Hf O O O O Hf Hf O O O Hf Hf O O Hf Hf O O O Hf O O O O O O O Hf Hf O Hf O O O O O O O O Hf O Hf O Hf Hf O O Hf O Hf O Hf O Hf Hf O O O Gd O Ga Gd O Ga Ga O Gd O Gd O O O Ga O O O", "tags": "00010100000110000111010101100011010000111011011010101100001101001110101121222121112211121121222212212221221122112221221111221112121121122122111111111111111111111111", "positions_angstrom": [[4.517, 4.554, 6.348], [3.075, 4.313, 7.042], [4.161, 9.939, 6.366], [9.402, 7.218, 12.234], [8.043, 7.101, 6.431], [4.192, 0.623, 10.474], [4.951, 3.144, 5.692], [3.866, 0.668, 8.846], [1.1, 3.578, 8.709], [8.564, 9.489, 8.797], [5.426, 1.963, 6.709], [9.536, 0.429, 11.089], [0.167, 1.998, 12.891], [9.339, 2.092, 8.437], [1.422, 2.11, 6.601], [8.844, 5.83, 5.835], [1.598, 0.598, 7.182], [7.049, 10.236, 10.972], [3.166, 1.441, 11.573], [0.279, 8.326, 15.304], [9.036, 8.365, 6.493], [5.874, 6.062, 12.41], [6.899, 2.22, 7.275], [1.403, 4.319, 17.174], [2.257, 0.732, 8.66], [4.985, 6.392, 11.128], [8.513, 9.728, 10.439], [7.51, 6.721, 7.929], [4.508, 1.939, 8.063], [8.569, 0.456, 6.54], [6.676, 7.742, 16.393], [0.858, 8.633, 13.827], [5.689, 4.797, 7.455], [4.73, 7.976, 10.825], [2.621, 10.382, 6.146], [6.006, 6.187, 8.228], [9.541, 4.578, 6.55], [8.461, 1.982, 7.056], [3.522, 5.609, 11.206], [5.766, 5.898, 9.775], [8.91, 8.378, 11.213], [9.264, 9.726, 7.33], [2.783, 4.414, 12.001], [5.225, 7.025, 16.112], [1.624, 3.633, 7.156], [1.792, 0.574, 11.402], [0.364, 0.588, 12.12], [5.227, 0.574, 5.894], [9.531, 5.899, 11.315], [0.638, 4.596, 6.291], [1.162, 4.595, 12.156], [5.017, 7.252, 7.507], [0.099, 9.938, 13.209], [3.944, 9.108, 14.309], [9.304, 4.631, 8.184], [4.519, 5.859, 5.358], [5.155, 7.275, 5.88], [0.322, 10.137, 7.374], [9.041, 4.038, 13.041], [3.777, 1.359, 13.031], [6.736, 7.377, 5.496], [0.639, 3.863, 15.834], [4.384, 8.617, 5.459], [4.37, 9.854, 8.005], [1.112, 0.931, 15.479], [9.756, 3.419, 10.647], [10.072, 4.479, 11.868], [8.979, 3.137, 6.034], [0.416, 7.467, 12.797], [10.008, 3.449, 9.069], [2.998, 2.997, 11.177], [3.423, 4.288, 13.485], [3.722, 2.838, 22.122], [1.94, 6.839, 19.355], [8.965, 1.428, 21.637], [3.724, 1.466, 23.597], [1.975, 3.956, 21.82], [3.569, 8.034, 19.934], [0.223, 2.842, 22.118], [7.233, 2.536, 20.068], [5.817, 1.15, 19.392], [4.341, 7.27, 17.454], [5.47, 1.428, 21.636], [3.72, 6.726, 23.568], [7.702, 0.048, 19.495], [0.221, 7.553, 20.034], [8.654, 9.946, 16.612], [1.977, 9.213, 21.808], [5.278, 6.853, 19.424], [6.532, 2.92, 15.65], [7.222, 4.287, 23.641], [0.261, 2.676, 20.038], [3.719, 4.284, 23.642], [0.225, 8.096, 22.088], [5.47, 5.434, 23.206], [8.971, 3.953, 21.826], [4.405, 7.68, 14.89], [3.728, 9.522, 23.626], [8.975, 0.172, 23.214], [3.708, 9.319, 18.154], [5.47, 3.954, 21.83], [0.224, 4.286, 23.635], [7.225, 8.093, 22.093], [5.342, 2.008, 14.137], [0.222, 6.726, 23.56], [5.468, 6.681, 21.614], [3.607, 2.766, 20.012], [9.05, 6.511, 19.462], [5.48, 9.211, 21.811], [1.974, 6.686, 21.61], [2.417, 0.422, 17.638], [3.568, 5.545, 19.588], [7.22, 1.468, 23.598], [0.226, 9.524, 23.626], [0.224, 1.467, 23.588], [9.051, 1.672, 19.498], [3.726, 8.094, 22.09], [7.22, 6.726, 23.569], [7.254, 4.066, 17.371], [2.046, 3.041, 18.016], [9.086, 7.787, 17.892], [0.139, 0.406, 18.973], [8.966, 6.683, 21.611], [7.229, 9.523, 23.632], [5.521, 2.695, 18.126], [3.904, 0.292, 19.536], [6.204, 0.262, 17.415], [1.974, 5.434, 23.199], [8.038, 5.246, 15.929], [7.22, 2.84, 22.123], [8.99, 1.879, 14.848], [7.415, 9.107, 18.111], [8.972, 5.434, 23.201], [1.912, 8.353, 18.002], [7.303, 7.48, 19.817], [5.477, 0.172, 23.215], [1.978, 1.43, 21.635], [4.028, 3.955, 18.48], [8.975, 9.211, 21.809], [1.978, 0.172, 23.212], [5.578, 8.836, 18.849], [1.929, 1.498, 19.447], [7.589, 1.115, 16.097], [2.435, 8.911, 13.756], [8.536, 4.817, 18.725], [8.402, 2.29, 17.62], [7.089, 5.028, 13.799], [5.801, 5.205, 18.353], [5.465, 9.444, 11.473], [8.264, 1.887, 12.796], [5.328, 5.452, 15.56], [2.841, 1.132, 15.974], [3.76, 4.472, 15.216], [3.904, 10.12, 15.62], [0.408, 9.769, 17.099], [4.976, 9.565, 13.183], [8.787, 7.255, 15.731], [3.873, 2.591, 15.588], [0.845, 5.47, 18.187], [8.451, 6.979, 13.534], [0.204, 2.371, 14.822], [6.398, 3.06, 12.88], [6.807, 0.708, 14.216], [2.91, 4.931, 16.764]]}, "structure_after_r2SCAN": {"cell_angstrom": [10.5, 10.5, 29.0], "elements": "Si O Si Si Si O O Si O O Si O O O O O Si O Si O O O O Si O Si Si O O O O Si O O O Si Si Si O O O Si Si Si Si O Si O O O O O O Si O O Si O O O O O O O O O Si O O Si O O Hf Hf O O O O Hf O Hf O O O O O O O Hf O O O O Hf Hf O O O Hf Hf O O Hf Hf O O O Hf O O O O O O O Hf Hf O Hf O O O O O O O O Hf O Hf O Hf Hf O O Hf O Hf O Hf O Hf Hf O O O Gd O Ga Gd O Ga Ga O Gd O Gd O O O Ga O O O", "tags": "00010100000110000111010101100011010000111011011010101100001101001110101121222121112211121121222212212221221122112221221111221112121121122122111111111111111111111111", "positions_angstrom": [[4.517, 4.554, 6.348], [3.075, 4.313, 7.042], [4.161, 9.939, 6.366], [9.363, 7.233, 12.144], [8.043, 7.101, 6.431], [4.193, 0.664, 10.469], [4.951, 3.144, 5.692], [3.866, 0.668, 8.846], [1.1, 3.578, 8.709], [8.564, 9.489, 8.797], [5.426, 1.963, 6.709], [9.537, 0.45, 11.018], [0.164, 2.053, 12.8], [9.339, 2.092, 8.437], [1.422, 2.11, 6.601], [8.844, 5.83, 5.835], [1.598, 0.598, 7.182], [7.032, 10.327, 10.903], [3.131, 1.504, 11.544], [0.308, 8.321, 15.178], [9.036, 8.365, 6.493], [5.772, 6.17, 12.387], [6.899, 2.22, 7.275], [1.358, 4.388, 17.069], [2.257, 0.732, 8.66], [4.929, 6.463, 11.075], [8.491, 9.773, 10.412], [7.51, 6.721, 7.929], [4.508, 1.939, 8.063], [8.569, 0.456, 6.54], [6.672, 7.767, 16.3], [0.858, 8.657, 13.702], [5.689, 4.797, 7.455], [4.689, 8.04, 10.718], [2.621, 10.382, 6.146], [6.006, 6.187, 8.228], [9.541, 4.578, 6.55], [8.461, 1.982, 7.056], [3.471, 5.671, 11.094], [5.765, 5.92, 9.773], [8.827, 8.413, 11.184], [9.264, 9.726, 7.33], [2.739, 4.473, 11.893], [5.205, 7.094, 15.994], [1.624, 3.633, 7.156], [1.783, 0.61, 11.334], [0.354, 0.636, 12.053], [5.227, 0.574, 5.894], [9.48, 5.916, 11.219], [0.638, 4.596, 6.291], [1.12, 4.643, 12.03], [5.017, 7.252, 7.507], [0.095, 9.983, 13.135], [3.93, 9.196, 14.175], [9.304, 4.631, 8.184], [4.519, 5.859, 5.358], [5.155, 7.275, 5.88], [0.322, 10.137, 7.374], [9.007, 4.073, 12.989], [3.684, 1.456, 13.022], [6.736, 7.377, 5.496], [0.582, 3.948, 15.728], [4.384, 8.617, 5.459], [4.37, 9.854, 8.005], [1.062, 1.007, 15.394], [9.704, 3.414, 10.628], [10.026, 4.508, 11.812], [8.979, 3.137, 6.034], [0.39, 7.513, 12.655], [10.008, 3.449, 9.069], [2.983, 3.045, 11.086], [3.341, 4.372, 13.385], [3.723, 2.883, 21.957], [1.943, 6.89, 19.229], [8.966, 1.472, 21.472], [3.725, 1.511, 23.431], [1.976, 4.001, 21.655], [3.571, 8.081, 19.796], [0.224, 2.887, 21.952], [7.241, 2.594, 19.911], [5.818, 1.213, 19.25], [4.314, 7.341, 17.327], [5.472, 1.473, 21.471], [3.721, 6.771, 23.402], [7.695, 0.099, 19.348], [0.229, 7.624, 19.891], [8.614, 9.975, 16.467], [1.978, 9.258, 21.643], [5.275, 6.897, 19.278], [6.493, 2.951, 15.557], [7.224, 4.332, 23.476], [0.255, 2.73, 19.885], [3.72, 4.329, 23.477], [0.227, 8.141, 21.923], [5.472, 5.479, 23.041], [8.972, 3.998, 21.66], [4.44, 7.795, 14.766], [3.729, 9.567, 23.461], [8.976, 0.217, 23.049], [3.703, 9.37, 18.057], [5.471, 3.999, 21.665], [0.226, 4.331, 23.47], [7.226, 8.138, 21.927], [5.309, 2.013, 14.107], [0.223, 6.771, 23.395], [5.469, 6.726, 21.449], [3.585, 2.826, 19.854], [9.066, 6.581, 19.326], [5.481, 9.256, 21.646], [1.976, 6.731, 21.445], [2.416, 0.472, 17.532], [3.562, 5.603, 19.427], [7.221, 1.513, 23.432], [0.228, 9.569, 23.461], [0.226, 1.512, 23.422], [9.053, 1.704, 19.365], [3.728, 8.139, 21.925], [7.221, 6.771, 23.404], [7.238, 4.091, 17.302], [2.014, 3.1, 17.878], [9.108, 7.885, 17.789], [0.138, 0.462, 18.865], [8.968, 6.728, 21.446], [7.23, 9.568, 23.466], [5.507, 2.762, 18.012], [3.926, 0.348, 19.406], [6.188, 0.32, 17.301], [1.975, 5.479, 23.034], [7.986, 5.253, 15.845], [7.221, 2.885, 21.958], [8.953, 1.924, 14.734], [7.394, 9.152, 17.982], [8.973, 5.479, 23.036], [1.92, 8.404, 17.888], [7.303, 7.518, 19.656], [5.479, 0.217, 23.05], [1.979, 1.475, 21.47], [4.005, 4.014, 18.332], [8.976, 9.256, 21.644], [1.979, 0.217, 23.047], [5.571, 8.873, 18.712], [1.918, 1.564, 19.308], [7.587, 1.151, 15.995], [2.435, 8.932, 13.607], [8.516, 4.901, 18.594], [8.398, 2.329, 17.496], [7.012, 5.041, 13.74], [5.774, 5.258, 18.21], [5.416, 9.534, 11.34], [8.194, 1.894, 12.677], [5.27, 5.526, 15.447], [2.795, 1.212, 15.867], [3.707, 4.54, 15.109], [3.887, 10.237, 15.455], [0.382, 9.799, 16.981], [4.938, 9.695, 13.044], [8.798, 7.253, 15.642], [3.841, 2.68, 15.52], [0.802, 5.535, 18.089], [8.424, 6.974, 13.438], [0.161, 2.447, 14.711], [6.305, 3.06, 12.803], [6.779, 0.731, 14.143], [2.853, 5.017, 16.653]]}, "run_times": ["melt and quench of 2 cells with the learned potential PET-MAD, 64 runs (164 atoms): 2,057 to 6,006 s each on 4 vCPUs (AMD EPYC, Intel Xeon).", "r²SCAN relaxation in VASP, 128 runs (164 atoms): 803 to 10,857 s each on 16 vCPUs (AMD EPYC, Intel Xeon).", "HSE06 single point in VASP, 4 runs (164 atoms): 1,574 to 2,315 s each on 16 vCPUs (AMD EPYC, Intel Xeon)."]}